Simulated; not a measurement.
{"formula": "YFeO3", "space_group": "Pnma", "property": "Bader charges", "method": {"name": "r²SCAN+U (U = 2.5 eV on Fe), with Bader's analysis of the density", "program": "our DFT code", "known_error": "In our tests on over 100 crystals, our DFT code's and VASP's mean charges of an element differed by 0.01 e in the median, and by about 0.3 e at most, in perchlorates, where our DFT code's match a calculation with all the electrons."}, "notes": ["A Bader charge is not an oxidation state: in a salt it's usually smaller, and in an alloy it also counts how the atoms share the space.", "Our own script averages the atoms' charges, and gives any maximum of the density on a bond between two like atoms of a non-metal or metalloid to those atoms.", "The remaining notes are on the crystal's structure and ground state.", "In our tests on oxides, the gap in r²SCAN with a U missed measured ones by 0.5 eV on average, and was about as often too wide as too narrow.", "r²SCAN+U can choose the wrong magnetic order, or give one to a crystal that really has none."], "structure": {"cell": {"a": 5.601, "b": 7.629, "c": 5.285}, "sites": [["Y", "4c", 0.0687, 0.25, 0.4811], ["Fe", "4a", 0, 0, 0], ["O", "4c", 0.459, 0.25, 0.6127], ["O", "8d", 0.1958, 0.558, 0.6929]], "relaxed_in": "r²SCAN+U (U = 2.5 eV on Fe)", "starting_structure": "a measured one from the Crystallography Open Database"}, "values": {"mean_charges_e": {"Y": 2.24, "Fe": 1.89, "O": -1.38}, "mean_basin_volumes_Å3": {"Y": 12.1, "Fe": 7.3, "O": 12.3}}, "ground_state": {"method": "r²SCAN+U", "program": "our DFT code", "energy_above_hull_meV_per_atom": 0, "magnetic_order": "antiferromagnetic"}, "run_times": {"this_property": ["Our DFT code, r²SCAN+U single point with Bader charges (20 atoms, 180 k-points, spin-polarised): 41 s on 16 vCPUs (Intel Xeon)."]}}